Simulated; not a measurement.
{"property": "capture of carriers at a defect's level", "host": "α-quartz SiO₂", "formula": "SiO2", "space_group": "P3_221", "defect": "C on a site of Si next to an interstitial Cu", "symbol": "C_Si–Cu_i", "level": "(-2/-3)", "series": ["Capture at the levels of C_Si–Cu_i in α-quartz SiO₂", "Capture at the (-2/-3) level of C_Si in α-quartz SiO₂, alone and with a neighbouring defect", "Capture at the (-2/-3) level of Cu_i in α-quartz SiO₂, alone and with a neighbouring defect"], "method": "Every value is calculated by DFT, and not measured, in our plane-wave PAW DFT code. Each is under its method's name: the screened hybrid HSE06; DD-r²SCAN, which is r²SCAN with a share of 1/ε∞ = 0.417 of unscreened exact exchange; the middle-range hybrid HISS; or plain r²SCAN, whose gap is too narrow. The cell has 144 sites, on r²SCAN's lattice, with one mean-value k-point and smooth cutoffs centred on 510 eV (HSE06 and HISS) and 540 eV (DD-r²SCAN and r²SCAN). Each charge's start came from a search of many sites, shapes and spins in r²SCAN and HSE06, on an earlier build. HSE06 relaxed those starts. To find two states that a downhill path joins, one charge's structure is then given the other charge and relaxed. Each method relaxed both states at those spins, and followed each along the line through the minima, with closed shells kept unpolarised. Lower electronic states were searched for at both minima's structures, and not at the other points. The points take a looser SCF tolerance than the default, which moved a test's energy by under 0.2 meV. Where the carrier leaves its orbital on the defect, the difference of the two curves is extended as a straight line. Levels have Kumagai and Oba's correction (Phys. Rev. B 89, 195205), and count from that method's own band edges. The ions beyond the cell are added, as a second vibration that a point charge displaces, to the relaxation energies, Huang–Rhys factors, light, barriers and cross-sections. Cross-sections follow Alkauskas, Yan and Van de Walle (Phys. Rev. B 90, 075202), on each method's anharmonic curves. All take HSE06's electron–phonon coupling with the bands within 26 meV of the edge, uncorrected for the cell's charge, and a point charge's Sommerfeld factor at HSE06's harmonic mean mass. That analysis is by our own code. There is no spin–orbit coupling, dispersion term, vibrational entropy or narrowing of the gap by vibrations.", "lab_check": {"result": "This kind missed most of the marks that were set before it was compared with measurements. Only its levels passed. The figures are HSE06's, mostly for Si, Ge and GaN, and no gate oxide or silicon nitride was checked.", "levels": "Passed in HSE06 and DD-r²SCAN, and missed in the other two. 55 of 57 were found, and missed by 0.13 eV on average (10% of the gap), and by up to 0.67. DD-r²SCAN's missed by 0.13, HISS's by 0.18 and r²SCAN's by 0.28. Differences within a host missed by 0.14 eV, which is 90% of their mean size, though those over 0.2 eV had the right sign in 93% of pairs. The only three in oxides (Ga₂O₃ and ZnO) were all about 0.4 eV too shallow (34 to 71% of their depth). HSE06's gaps of GaN and AlN are 8% too narrow, and the other hybrids' 5 to 16% too wide. Oxides' gaps may be further off.", "relaxation_energies": "Missed. 20 were too large by 0.17 eV on average (53% of the measured mean), as an offset and not a factor, and the other hybrids' were larger still. In GaN about 0.07 eV of that comes from how the measured ones are defined. Changes within a host were good to 28%, and those over 0.1 eV had the right sign in 96% of pairs. Ten phonon energies were 37% too low, largely as they leave out the ions beyond the cell.", "light": "Missed. All 16 energies were too low, by 0.45 eV on average (17%; DD-r²SCAN's missed by 12% and HISS's by 11%) and by up to 1.3 in ZnO, though changes over 0.2 eV within a host all had the right sign. Ten widths in GaN were within 11% on average, but their order was unreliable.", "cross_sections": "Missed badly. 30 of 44 got a value. The 16 that release under three times their relaxation energy were off by a median factor of 10, and by up to 10⁵. The other 14 were off by a median factor of about 6,000, and by up to 10¹⁰ or more, nearly all too low, as were all 7 at attractive centres.", "barriers": "Missed. The cross-sections' own had a value for only 11, which missed by 0.02 eV on average, or as much as their size. Of the 16 classical barriers on the curves, 8 were under 0.1 eV, and the rest were 0.12 to 2.3 eV. So a high barrier or a small cross-section here doesn't show that the real capture is slow."}, "known_error": "A random sample, of 69 levels of 25 defects, was repeated in HSE06 in a cell about twice as large, at one k-point. In gaps over 2 eV the levels moved by 0.3% of the gap on average, the relaxation energies by 1.5% of their mean and the barriers by 5% of theirs. In narrower gaps those were 1.3%, 7% and 27%, the last mostly in a few cases. Cross-sections typically moved under twofold, but at worst by over 10⁵ (in Ge). By the later, fuller set of those repeats, about one in nine distances between the minima, and one in seven Huang–Rhys factors, moved by 10% or more. Searching 26 crossings in all coordinates changed their barriers by about 20% of their mean, and lowered 5 by over 0.1 eV. In a small cell, VASP's HSE06 repeated 172 sums of the two relaxation energies to 0.3% of their mean in the wider gaps, and to 0.5% in the narrower. In one more it ended in another electronic state, and was 55% higher. A barrier that rests on an extended curve is rough. Searching 61 defects again, with three times the random moves, found a lower state at 7 of their 183 stable charges (4%).", "definitions": "Q is the mass-weighted distance along the straight line from the higher charge's minimum (x = 0) to the lower's (x = 1). A charge's relaxation energy is its energy at the other's structure above its own minimum. Its phonon energy is from the cell's curvature along Q about that minimum, and its Huang–Rhys factor counts the phonons in its relaxation. A barrier on the curves is the least classical energy at which the two states meet, with the carrier at its band's edge. Tunnelling or a crossing off the line can make a real activation energy far lower, and a repulsive centre's field adds to it. Marcus's is (released − λ)²/4λ, for the mean relaxation energy λ, where the two are within twofold. A capture is inverted if it releases more than the final charge's relaxation energy. Light's energies are vertical ones, between the level and that band's edge. They're given where they lie in the gap and both charges keep the carrier on the defect, and don't show that it glows. A width is at half height, for a Gaussian. It takes one vibration along the line for all those in the cell, and so is narrower than they would give wherever soft and stiff ones both take part. A cross-section is for direct capture by many phonons alone, into one final structure, and is the coefficient over √(3kT/m), with the density-of-states mass. It leaves out capture through excited or hydrogen-like states, other vibrations, Auger capture and light, so a real one can be far larger. The carrier is taken to be in its band, though many oxides trap holes by themselves. A host's atom between the sites, with an empty site beside it, has sometimes just swung aside by about 1 Å, with its bonds whole. A small v is a vacancy.", "notes_with_values_in_HSE06_unless_they_name_another_method": ["Some of these results are doubtful; see the notes after them."], "band_gap_eV": {"HSE06": 7.82, "DD-r²SCAN": 10.58, "HISS": 8.97, "r²SCAN": 6.61}, "level_above_valence_band_eV": {"HSE06": 7.72, "DD-r²SCAN": 9.76, "HISS": 8.53, "r²SCAN": 6.8}, "distance_between_the_minima_u½Å": {"HSE06": 2.9, "DD-r²SCAN": 3.04, "HISS": 5.44, "r²SCAN": 3.03}, "longest_move_of_an_atom_Å": {"HSE06": 0.33, "DD-r²SCAN": 0.32, "HISS": 0.66, "r²SCAN": 0.38}, "part_of_each_relaxation_energy_from_ions_beyond_the_cell_eV": 0.33, "states": [{"charge": -2, "net_spin_μB": 1, "structure_in_HSE06": "One O lies between the sites, with 1 C at 1.25 Å, 1 Si at 1.95 Å and 2 O at 2.09 to 2.45 Å. One C lies 0.81 Å from a 2-fold site of O, with 2 O at 1.25 to 1.33 Å and 1 Cu at 1.88 Å. One Cu lies 0.93 Å from a 4-fold site of Si, with 1 C at 1.88 Å, 2 O at 1.95 to 1.98 Å and 1 Si at 2.25 Å. A 2-fold site of O is empty, 2.43 Å from the O, 1.85 Å from the C and 1.19 Å from the Cu.", "relaxation_energy_eV": {"HSE06": 1.08, "DD-r²SCAN": 1.12, "HISS": 1.16, "r²SCAN": 1.07}, "phonon_energy_meV": {"HSE06": 26, "DD-r²SCAN": 26, "HISS": 20, "r²SCAN": 25}, "Huang_Rhys_factor": {"HSE06": 31.0, "DD-r²SCAN": 33.0, "HISS": 43.0, "r²SCAN": 33.0}}, {"charge": -3, "net_spin_μB": 0, "structure_in_HSE06": "One O lies between the sites, with 1 C at 1.30 Å, 1 Si at 1.79 Å and 1 O at 2.08 Å. One C lies 0.69 Å from a 2-fold site of O, with 2 O at 1.30 to 1.34 Å, 1 Cu at 1.95 Å and 1 Si at 2.23 Å. One Cu lies 0.90 Å from a 4-fold site of Si, with 1 C at 1.95 Å, 2 O at 2.01 to 2.08 Å and 1 Si at 2.18 Å. A 2-fold site of O is empty, 2.49 Å from the O, 2.00 Å from the C and 1.09 Å from the Cu.", "relaxation_energy_eV": {"HSE06": 1.09, "DD-r²SCAN": 1.1, "HISS": 1.58, "r²SCAN": 1.08}, "phonon_energy_meV": {"HSE06": 29, "DD-r²SCAN": 28, "HISS": 36, "r²SCAN": 29}, "Huang_Rhys_factor": {"HSE06": 29.0, "DD-r²SCAN": 30.0, "HISS": 38.0, "r²SCAN": 28.0}}], "electron_capture": {"reaction": "C_Si–Cu_i(-2) + e⁻ → C_Si–Cu_i(-3)", "centre": "repulsive", "energy_released_eV": {"HSE06": 0.1, "DD-r²SCAN": 0.82, "HISS": 0.45, "r²SCAN": -0.19}, "barrier_on_the_curves_eV": {"HSE06": 0.23, "DD-r²SCAN": 0.02, "HISS": 0.26, "r²SCAN": 0.38}, "Marcus's_barrier_eV": {"HSE06": 0.22, "DD-r²SCAN": 0.02, "HISS": 0.15, "r²SCAN": 0.37}, "absorbed_light_that_frees_the_carrier_eV": {"HSE06": 1.18, "DD-r²SCAN": 1.93, "HISS": 1.6, "r²SCAN": 0.88}, "doubts_on_the_cross_section": "A point charge overstates the repulsion of so heavy or weakly screened a carrier.", "direct_multiphonon_cross_section_at_300_K_cm²": {"HSE06": "under 1e-24", "DD-r²SCAN": 6.8e-23, "r²SCAN": "under 1e-24"}, "in_HSE06": {"coupling_eV_per_u½Å": 0.027, "coupling_taken_at": "C_Si–Cu_i(-3)", "Sommerfeld_factor_at_300_K": 1.3e-08}}, "hole_capture": {"reaction": "C_Si–Cu_i(-3) + h⁺ → C_Si–Cu_i(-2)", "centre": "attractive", "energy_released_eV": {"HSE06": 7.72, "DD-r²SCAN": 9.76, "HISS": 8.53, "r²SCAN": 6.8}, "barrier_rests_on_an_extended_curve_in": "DD-r²SCAN and r²SCAN", "barrier_on_the_curves_eV": {"HSE06": "over 2.5", "DD-r²SCAN": "over 2.5", "HISS": "over 2.5", "r²SCAN": "over 2.5"}, "Marcus's_barrier_eV": {"HSE06": "over 2.5", "DD-r²SCAN": "over 2.5", "HISS": "over 2.5", "r²SCAN": "over 2.5"}, "emitted_light_eV": {"HSE06": 6.64, "DD-r²SCAN": 8.65, "HISS": 7.37, "r²SCAN": 5.73}, "its_width_at_0_K_eV": {"HSE06": 0.58, "DD-r²SCAN": 0.59, "HISS": 0.53, "r²SCAN": 0.58}, "doubts_on_the_cross_section": "In HSE06 the capture releases over three times its relaxation energy, where one vibration gives far too little, and other routes usually take over. An attractive centre often captures much faster through its hydrogen-like states.", "direct_multiphonon_cross_section_at_300_K_cm²": {"HSE06": "under 1e-24", "DD-r²SCAN": "under 1e-24", "r²SCAN": "under 1e-24"}, "in_HSE06": {"coupling_eV_per_u½Å": 0.015, "coupling_taken_at": "C_Si–Cu_i(-2)", "Sommerfeld_factor_at_300_K": 190.0}}, "agreement_between_methods": {"the_level_lies": {"in the gap's upper half": "HSE06, DD-r²SCAN and HISS", "outside the gap": "r²SCAN"}, "the_lower_barrier_on_the_curves_is": {"the electron's": "HSE06, DD-r²SCAN, HISS and r²SCAN"}, "the_electron's_capture_is": {"not inverted": "HSE06, DD-r²SCAN, HISS and r²SCAN"}, "the_hole's_capture_is": {"inverted": "HSE06, DD-r²SCAN, HISS and r²SCAN"}, "range_of_λ_among_the_hybrids_as_percent_of_its_mean": 24}, "atoms_in_HSE06": {"orbital_that_takes_the_carrier": "By Löwdin's projections at x = 0.5 and one k-point, which can make like atoms differ, it has 46% on Cu1 (mostly d), 21% on C1 (mostly p) and 16% on Si1 (mostly p), and 1% on the half of the atoms that is furthest from the defect.", "bonds_and_near_distances_that_change_most_Å_from_-2_to_-3": ["Si2–O1 1.950 → 1.794", "O4–Cu1 1.985 → 2.079", "Si1–Cu1 2.250 → 2.175", "C1–Cu1 1.884 → 1.948", "Cu1–O3 1.951 → 2.012", "O1–C1 1.251 → 1.296"], "columns": "atom | place at x = 0, in Å from the defect's middle | move to x = 1, in Å | moments at x = 0 and 1, in μB | Bader charges likewise", "nearest_atoms": ["C1 | 0.09 -0.26 0.75 | 0.06 0.20 0.26 | 0.15 0.00 | 1.35 1.16", "Cu1 | -1.11 0.60 -0.42 | 0.10 -0.03 0.00 | 0.54 0.00 | 0.68 0.42", "O1 | 1.02 -1.06 0.50 | -0.06 0.04 0.18 | 0.01 0.00 | -1.35 -1.41", "O2 | -0.36 -0.50 1.97 | 0.04 0.06 0.23 | 0.03 0.00 | -1.40 -1.42", "Si1 | 0.28 2.02 -1.47 | -0.05 -0.05 -0.06 | 0.11 0.00 | 2.30 2.10", "Si2 | 0.53 -1.95 2.16 | 0.00 0.02 0.00 | 0.01 0.00 | 3.33 3.33", "O3 | -2.15 -1.05 -0.44 | 0.10 -0.09 0.15 | 0.02 0.00 | -1.54 -1.57", "O4 | -2.35 1.56 0.80 | -0.04 0.00 -0.01 | 0.01 0.00 | -1.57 -1.58"]}, "curves_in_HSE06": {"columns": "x | Q in u½Å | the cell's energy in eV above its own minimum, of C_Si–Cu_i(-2) | of C_Si–Cu_i(-3). Brackets mark a point that the curve leaves out, as one charge's electrons are changing their state there or before it, and a dash one that wasn't obtained.", "points": ["-1.99 | -5.76 | 2.611 | (4.835)", "-1.45 | -4.21 | 1.398 | (3.504)", "-0.94 | -2.72 | 0.592 | 2.410", "-0.44 | -1.28 | 0.134 | 1.462", "0.00 | 0.00 | 0.000 | 0.753", "0.25 | 0.72 | 0.045 | 0.438", "0.50 | 1.45 | 0.182 | 0.200", "0.75 | 2.17 | 0.415 | 0.051", "1.00 | 2.90 | 0.749 | 0.000", "1.41 | 4.10 | 1.535 | 0.152", "1.82 | 5.27 | 2.600 | 0.613", "2.22 | 6.44 | 3.968 | 1.412", "2.64 | 7.64 | 5.703 | 2.612"]}, "repeats": {"HSE06_in_72_sites_at_one_k_point": {"note": "An atom ended 0.4 Å from its start.", "level_above_valence_band_eV": 7.52, "distance_u½Å": 3.4, "relaxation_energies_eV": [1.1, 1.11], "barriers_eV": {"electron": 0.15, "hole": "over 2.5"}, "sum_of_that_cell's_own_two_relaxation_energies_at_those_structures_eV": {"HSE06 in our DFT code": 1.373, "HSE06 in VASP 6.6.1, at 600 eV": 1.377, "the RPA on HSE06's orbitals, in our DFT code, for which one k-point is rough, above all in a narrow gap": 1.403}}, "HSE06_in_288_sites_at_one_k_point": {"level_above_valence_band_eV": 7.68, "distance_u½Å": 3.07, "relaxation_energies_eV": [1.07, 1.07], "barriers_eV": {"electron": 0.2, "hole": "over 2.5"}, "cross_sections_at_300_K_cm²": {"electron": "under 1e-24", "hole": "under 1e-24"}}, "electron's_barrier_in_HSE06_by_a_search_in_all_coordinates_eV": "0.22"}, "host_crystal": {"primitive_cell_Å": ["4.9192 0.0000 0.0000", "-2.4596 4.2602 0.0000", "0.0000 0.0000 5.4160"], "supercell_matrix": [[-2, 1, 0], [-2, -3, 0], [2, 1, 2]], "nearest_image_Å": 13, "means_over_directions_in_r²SCAN": {"optical_permittivity": 2.4, "static_permittivity": 4.5, "mean_longitudinal_optical_phonon_meV": 124}, "masses_of_one_band_and_valley_in_HSE06": {"electron": {"density_of_states": 0.49, "harmonic_mean": 0.49}, "hole": {"density_of_states": 4.2, "harmonic_mean": 3.0}}}, "notes_on_the_results": {"notes_with_values_in_HSE06_unless_they_name_another_method": ["The search for starts, in HSE06 or r²SCAN, met a state well under its own lowest C_Si–Cu_i(-2), at this charge or another, in which the host had rearranged further or another defect had formed. That state wasn't taken as a start.", "The search for starts, in HSE06 or r²SCAN, met a state well under its own lowest C_Si–Cu_i(-3), at this charge or another, in which the host had rearranged further or another defect had formed. That state wasn't taken as a start.", "When the lowest C_Si–Cu_i(-3) was given a hole, it relaxed to a state 0.22 eV above the lowest C_Si–Cu_i(-2).", "In HSE06, DD-r²SCAN, HISS and r²SCAN the charge correction of C_Si–Cu_i(-3) is large or fits poorly, so the level is less sure.", "In HISS an atom ended over 0.25 Å from its start, so the values are for another structure than HSE06's.", "In HISS an atom moves by over 0.6 Å, so one straight vibration describes the change only roughly.", "In r²SCAN the level lies outside the gap, so one of the two charges would give up its carrier to a band.", "A level that involves a strongly relaxed state can depend on the cell. "]}, "run_times": ["HSE06 relaxation and search for lower electronic states in our DFT code, 4 runs (145 atoms): 20 to 32 s each on one H100.", "HSE06 in our DFT code: both charges' relaxations, the points of both curves, and the searches for lower electronic states, 3 runs (73 to 289 atoms): 116 to 396 s each on one H100.", "HSE06 relaxation of the perfect supercell, and band edges in the primitive cell, in our DFT code, 3 runs (72 to 288 atoms): 14 to 18 s each on one H200.", "HSE06 electron–phonon couplings with the band edges in our DFT code, 2 runs (145 to 289 atoms): 142 to 377 s each on one H100.", "DD-r²SCAN in our DFT code: both charges' relaxations, the points of both curves, and the searches for lower electronic states (145 atoms): 275 s on one H100.", "DD-r²SCAN relaxation of the perfect supercell, and band edges in the primitive cell, in our DFT code (144 atoms): 14 s on one H200.", "HISS in our DFT code: both charges' relaxations, the points of both curves, and the searches for lower electronic states (145 atoms): 337 s on one H100.", "HISS relaxation of the perfect supercell, and band edges in the primitive cell, in our DFT code (144 atoms): 24 s on one H200.", "r²SCAN in our DFT code: both charges' relaxations, the points of both curves, and the searches for lower electronic states (145 atoms): 689 s on 32 vCPUs (AMD EPYC 9755).", "r²SCAN relaxation of the perfect supercell, and band edges in the primitive cell, in our DFT code (144 atoms): 10 s on 32 vCPUs (AMD EPYC).", "HSE06 search for the two states' crossing in all coordinates, in our DFT code (145 atoms): 168 s on one H100.", "two points in the RPA on HSE06's orbitals in our DFT code, in the small cell, 2 runs (73 atoms): 131 to 207 s each on one H100."]}